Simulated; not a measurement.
{"formula": "Nb2Co2Ni", "space_group": "Immm", "property": "magnetic ground state among collinear orders", "method": {"name": "r²SCAN", "program": "dft", "known_error": "On metals of V to Ni other than oxides and halides in our tests, it told rightly whether a magnet has a net moment or is an antiferromagnet in 82 of 96, made strong magnets' net moments 14% too large on average, and gave moments to 13 of 22 that have no magnetic order. Its competing phases and elements may have used any of our builds. Put on one zero, their energies agreed within 0.13 meV per atom in nine of ten, but about one magnetic run in fifty ended in another state."}, "notes": ["The moments are spins alone, and a site's is that within a sphere whose radius is about 0.4 of its atom's shortest bond.", "r²SCAN puts the magnetic metals Cr, Fe and Co too low in energy beside many of their compounds, so one that has been made can seem unstable, most of all where that element is among its competing phases.", "Plain r²SCAN's moments in the antiferromagnetic metals that we tested were about right where the measured ones are large, but 1 to 2 μB too high where those are about 2 μB or less. Plain r²SCAN also gives moments, small or large, to many metals that have no magnetic order."], "caution": "Some of these results are doubtful; see the notes after them.", "values": {"magnetic_order": "antiferromagnetic", "kind_of_order_is_decided_in_this_method": true, "net_moment_μB_per_formula_unit": 0.0, "site_moments_μB": {"Nb": [0.05, -0.05], "Co": [0.86, -0.86], "Ni": [0.34, -0.34]}, "list_of_orders": [{"order": "the ground state's order (spins opposed in none of the Co–Co pairs at 2.64 Å, all of the Co–Ni pairs at 3.74 Å and none of the Co–Co pairs at 3.92 Å)", "energy_meV_per_magnetic_atom": -20}, {"order": "parallel spins (0.6 μB on Co and 0.2 μB on Ni)", "energy_meV_per_magnetic_atom": 0}, {"order": "spins opposed in none of the Co–Co pairs at 2.64 Å and all at 3.92 Å (0.7 μB on Co and no moment on Ni)", "energy_meV_per_magnetic_atom": 4.6}]}, "structure": {"cell": {"a": 3.931, "b": 4.839, "c": 7.16}, "sites": [["Nb", "4i", 0, 0, 0.2925], ["Co", "4g", 0, 0.2722, 0], ["Ni", "2b", 0, 0.5, 0.5]], "relaxed_in": "r²SCAN", "starting_structure": "a calculated one from the Alexandria database"}, "ground_state": {"method": "r²SCAN", "program": "dft", "energy_above_hull_meV_per_atom": 134}, "notes_on_the_results": {"notes": ["By their coarse meshes of k-points, the list's energies can be several meV off.", "Spins are parallel out to 3.93 Å, and opposed in all of the Co–Co pairs at 4.09 Å and in none at 4.51 Å. The spins form alternating (001) layers, 3.6 Å apart.", "This is the lowest state found from 13 collinear starts. The list's distances and energies, per Co, are from rougher runs with fewer k-points, on the structure relaxed from parallel spins. With the two compared states relaxed and with the full k-points, this state lies 19.8 meV per Co below parallel spins. The list leaves out further states, from +10.7 up."]}}